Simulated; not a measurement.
{"formula": "Cd5ZnO6", "space_group": "C2/m", "property": "phonon spectrum", "method": {"name": "harmonic phonons by finite displacements in r²SCAN", "program": "The DFT code for the forces and phonopy 4.13 for the dynamical matrices, with our own scripts for the force constants, their interpolation and the sums", "known_error": "In our tests of r²SCAN on insulators without moments, the highest optical frequency at Γ, without any longitudinal shift, was typically 1.3% from the measured one (91 crystals) and the entropy at 298 K 1.2% (62), with nine in ten within about 6 and 4%, but one soft polar mode was 30% too low. Those tests had phonopy's usual interpolation, and not this one, which hasn't been tested against measurement. It's least sure for the softest sound waves, which it can make too stiff or too soft, and so for the displacements, above all in layers, chains or molecules."}, "notes": ["The force constants are from frozen waves at 6 distinct wavevectors, on a superlattice that is at least 11 Å across.", "The sums over the modes are given whether or not the crystal survives to each temperature, and leave out anharmonicity and thermal expansion.", "An instability between the calculated wavevectors could be missed, as could a weak one to a uniform strain.", "The Debye temperature is that of a Debye spectrum with the same mean frequency, and can lie far from the usual one, which rests on the sound waves.", "Wavevectors q are in the reciprocal axes of the conventional cell. After ≡ comes the shortest equivalent one.", "The remaining notes are on the crystal's structure and ground state.", "The gap of an oxide of Zn, Cd, In or tetravalent Sn in r²SCAN is often half the real one."], "caution": "Some of these results are doubtful; see the notes after them.", "values": {"has_imaginary_modes": false, "highest_frequency_cm-1": 499, "optical_frequencies_at_gamma_cm-1": [96, 106, 107, 108, 117, 120, 127, 131, 138, 144, 163, 167, 167, 167, 171, 172, 204, 219, 233, 241, 260, 292, 317, 330, 354, 366, 386, 387, 407, 415, 420, 431, 477], "frequencies_at_zone_boundary_cm-1": {"q = (0, 0, 1/2)": [70, 72, 73, 77, 104, 111, 112, 117, 133, 134, 134, 138, 139, 156, 157, 161, 167, 171, 186, 193, 210, 227, 290, 302, 302, 307, 352, 364, 368, 387, 400, 411, 423, 435, 479, 487], "q = (1, 0, 0) ≡ (0, 1, 0)": [76, 79, 80, 82, 101, 102, 108, 109, 119, 120, 127, 133, 140, 147, 153, 155, 171, 176, 181, 206, 228, 239, 254, 283, 293, 339, 339, 342, 368, 372, 404, 412, 421, 456, 478, 479], "q = (1/2, 1/2, 0)": [78, 84, 84, 84, 100, 108, 109, 110, 119, 126, 129, 131, 149, 157, 165, 166, 168, 176, 191, 226, 230, 240, 266, 302, 318, 321, 338, 338, 364, 374, 398, 422, 435, 448, 465, 473], "q = (1/2, 1/2, 1/2)": [80, 86, 88, 93, 100, 102, 104, 105, 110, 111, 112, 125, 152, 156, 164, 165, 172, 175, 191, 218, 227, 241, 264, 278, 280, 315, 319, 348, 370, 382, 406, 407, 444, 445, 465, 478], "q = (1, 0, 1/2) ≡ (0, 1, 1/2)": [85, 92, 94, 98, 98, 100, 101, 103, 108, 110, 126, 131, 159, 165, 169, 172, 176, 185, 194, 231, 246, 246, 254, 292, 313, 330, 331, 333, 357, 365, 401, 432, 443, 451, 456, 459]}, "dispersion_cm-1": {"(ζ, 0, 0)": {"ζ = 0": [0, 0, 0, 96, 106, 107, 108, 117, 120, 127, 131, 138, 144, 163, 167, 167, 167, 171, 172, 204, 219, 233, 241, 260, 292, 317, 330, 354, 366, 386, 387, 407, 415, 420, 431, 477], "ζ = 1/2*": [72, 72, 91, 94, 101, 102, 110, 113, 119, 121, 130, 133, 150, 159, 161, 168, 173, 175, 193, 215, 238, 242, 268, 306, 315, 317, 326, 350, 362, 378, 395, 426, 431, 453, 461, 469], "ζ = 1": [76, 79, 80, 82, 101, 102, 108, 109, 119, 120, 127, 133, 140, 147, 153, 155, 171, 176, 181, 206, 228, 239, 254, 283, 293, 339, 339, 342, 368, 372, 404, 412, 421, 456, 478, 479]}, "(0, ζ, 0)": {"ζ = 0": [0, 0, 0, 96, 106, 107, 108, 117, 120, 127, 131, 138, 144, 163, 167, 167, 167, 171, 172, 204, 219, 233, 241, 260, 292, 317, 330, 354, 366, 386, 387, 407, 415, 420, 431, 477], "ζ = 1/2*": [39, 47, 83, 95, 102, 105, 115, 116, 116, 120, 125, 130, 137, 139, 157, 166, 174, 188, 189, 208, 230, 249, 259, 266, 310, 313, 335, 350, 363, 371, 389, 391, 419, 436, 469, 477], "ζ = 1": [76, 79, 80, 82, 101, 102, 108, 109, 119, 120, 127, 133, 140, 147, 153, 155, 171, 176, 181, 206, 228, 239, 254, 283, 293, 339, 339, 342, 368, 372, 404, 412, 421, 456, 478, 479]}, "(0, 0, ζ)": {"ζ = 0": [0, 0, 0, 96, 106, 107, 108, 117, 120, 127, 131, 138, 144, 163, 167, 167, 167, 171, 172, 204, 219, 233, 241, 260, 292, 317, 330, 354, 366, 386, 387, 407, 415, 420, 431, 477], "ζ = 1/4*": [37, 38, 83, 94, 97, 109, 113, 115, 117, 129, 132, 135, 138, 159, 163, 168, 171, 179, 181, 200, 217, 228, 279, 284, 308, 309, 327, 367, 376, 380, 388, 409, 418, 426, 433, 494], "ζ = 1/2": [70, 72, 73, 77, 104, 111, 112, 117, 133, 134, 134, 138, 139, 156, 157, 161, 167, 171, 186, 193, 210, 227, 290, 302, 302, 307, 352, 364, 368, 387, 400, 411, 423, 435, 479, 487]}}, "density_of_states": {"bin_width_cm-1": 25, "percent_of_modes": [0, 1, 2, 9, 18, 7, 9, 8, 3, 4, 4, 3, 5, 5, 5, 3, 4, 4, 4, 2]}, "mean_frequency_cm-1": 231, "mean_frequency_by_element_cm-1": {"Cd": 133, "Zn": 143, "O": 327}, "debye_temperature_of_the_mean_frequency_K": 443, "widest_gap_cm-1": 0, "zero_point_energy_meV_per_atom": 42.9, "vibrational_free_energy_meV_per_atom": {"50 K": 43, "100 K": 40, "200 K": 25, "298 K": 1, "600 K": -114, "1000 K": -325}, "vibrational_entropy_J_per_K_mol_atoms": {"50 K": 2.3, "100 K": 8.4, "200 K": 19.5, "298 K": 27.8, "600 K": 44.1, "1000 K": 56.6}, "isochoric_heat_capacity_J_per_K_mol_atoms": {"50 K": 5.4, "100 K": 12.4, "200 K": 19.4, "298 K": 22.0, "600 K": 24.1, "1000 K": 24.6}, "isochoric_specific_heat_at_298_K_J_per_g_K": 0.366, "mean_on_site_force_constant_N_per_m": {"Cd": 139, "Zn": 90, "O": 110}, "rms_displacement_along_one_axis_at_298_K_Å": {"Cd": 0.077, "Zn": 0.09, "O": 0.092}, "rms_displacement_along_one_axis_at_0_K_Å": {"Cd": 0.036, "Zn": 0.045, "O": 0.061}, "rms_displacement_by_axis_at_298_K_Å": {"Cd": {"a": 0.077, "b": 0.076, "c": 0.077}, "Zn": {"a": 0.085, "b": 0.095, "c": 0.085}, "O": {"a": 0.091, "b": 0.091, "c": 0.092}}}, "structure": {"cell": {"a": 5.679, "b": 9.861, "c": 5.672, "beta": 109.41}, "sites": [["Cd", "2a", 0, 0, 0], ["Cd", "4g", 0, 0.334, 0], ["Cd", "4h", 0, 0.1668, 0.5], ["Zn", "2d", 0, 0.5, 0.5], ["O", "4i", 0.2675, 0, 0.7306], ["O", "8j", 0.2413, 0.3411, 0.7446]], "relaxed_in": "r²SCAN", "starting_structure": "a calculated one from the Alexandria database"}, "ground_state": {"method": "r²SCAN", "program": "dft", "energy_above_hull_meV_per_atom": 43, "magnetic_order": "none"}, "notes_on_the_results": {"notes": ["For the interpolation, each force constant is shared among its pair's periodic images, with weights that fall as the seventh power of their distance, and the shares are then adjusted to meet Born and Huang's conditions of rotational invariance and zero stress. That leaves the modes at the superlattice's own wavevectors as they were calculated.", "With so small a gap the electrons are smeared by 0.15 eV, as a metal's are, which can put some of them across it.", "The band gap in r²SCAN is too small for Born charges, so the LO–TO splitting is left out near Γ, and the top of each band of modes may be too low. So may the highest frequency, and any gap between the bands may be too wide or not be real.", "The zone's boundary is listed only where a wave doubles the cell. The softest mode there has 92% of its kinetic energy on Cd, and moves the atoms mostly along a. Cd moves furthest.", "The spectrum has no gap wider than 6 cm⁻¹.", "The dispersion's lines are in the reciprocal axes of the conventional cell, and run from Γ up to the wave that doubles the primitive cell. A point with * is interpolated, which is least sure for the lowest branches, and can make a real mode imaginary, or an imaginary one real. Without the LO–TO splitting, its longitudinal modes may be too low at ζ = 0, and any interpolated point is less sure."]}, "run_times": {"this_property": ["r²SCAN single point, 100 runs: from 16 s (12 atoms, 480 k-points) to 76 s (24 atoms, 240 k-points) on 16 vCPUs (AMD EPYC), summing to 74 min.", "phonopy, phonon spectrum and thermal properties from given force constants (12 atoms): 3 s on 4 vCPUs (AMD EPYC).", "phonopy, phonon spectrum and thermal properties from given force constants (12 atoms): 6 s on 1 vCPU (Intel Xeon).", "phonopy, phonon density of states from given force constants (12 atoms): 3 s on 1 vCPU (Intel Xeon).", "phonopy, phonon dispersion from given force constants (12 atoms): 1 s on 1 vCPU (Intel Xeon).", "Together these used 20 vCPU-hours."]}}